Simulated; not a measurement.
{"formula": "YAgMgF6", "space_group": "P4_2nm", "property": "point defect", "of": {"defect": "Mg vacancy"}, "method": {"name": "r²SCAN supercell at one k-point, searched from several starting structures in PBEsol, corrected for its size, and set against HSE06's band edges", "program": "VASP 6.6.1, with our DFT code for the band edges and the permittivity, and pydefect 0.10.1 for the correction"}, "notes": ["Charges from +2 to −2 were calculated, in a supercell of 72 atoms whose images lie 10.2 Å apart. There, at one mean-value k-point, away from Γ, VASP relaxed 19 defect structures with PBEsol, and then, with r²SCAN, the best at each charge that the defect held. A relaxation stops, often at its first step in the second functional, once it is predicted to gain under 4 meV more in the first or 8 meV in the second, and that gain is counted. One that runs out of steps may have up to 50 meV left. The size correction (after Kumagai and Oba) uses a static permittivity of 6.0 to 7.1 by axis.", "The remaining notes are on the crystal's structure and ground state.", "r²SCAN puts Cu's and Ag's filled d levels too high, so such a compound's gap is typically 1 to 2 eV too narrow, and can close."], "caution": "Some of these results are doubtful; see the notes after them.", "values": {"stable_charges": null, "transition_levels": null, "formation_energy_with_fermi_level_at_valence_band_top_eV": null, "formation_energy_with_fermi_level_in_mid_gap_eV": null}, "structure": {"cell": {"a": 5.111, "c": 10.054}, "sites": [["Ag", "2a", 0, 0, 0], ["Y", "2a", 0, 0, 0.3283], ["Mg", "2a", 0, 0, 0.6669], ["F", "4c", 0.1736, 0.1736, 0.5092], ["F", "4c", 0.2011, 0.2011, 0.8031], ["F", "4c", 0.2267, 0.2267, 0.1856]], "relaxed_in": "r²SCAN", "starting_structure": "a calculated one from the Alexandria database"}, "ground_state": {"method": "r²SCAN", "program": "our DFT code", "energy_above_hull_meV_per_atom": 92, "magnetic_order": "none"}, "notes_on_the_results": {"notes": ["The band edges are HSE06's, by our DFT code, 4.9 eV apart. Aligned by the mean electrostatic potential, HSE06's valence-band top lies 1.09 eV below r²SCAN's, and its conduction-band bottom 0.52 eV above r²SCAN's, whose gap is 3.31 eV with the supercell's settings. Unless it is said below, a deep level stays put while those edges move, so its depth changes by that edge's shift.", "The defect's levels aren't settled, since at a charge of +2, +1 and 0 a run didn't finish or didn't settle.", "The study goes on without counting those runs of the defect, so none of the numbers below is settled. That leaves no calculated state at a charge of +2 and +1, though one there may be stable. It may lie far lower, so any formation energy below may be far too high, and any charge beyond those that were calculated is a guess. As the Fermi level rises through the gap, the defect's charge goes from 0 to −1, then −2. (0/−1) lies 1.07 eV above the valence-band top and 3.86 eV below the conduction-band bottom. (−1/−2) lies 1.86 eV above the valence-band top and 3.07 eV below the conduction-band bottom.", "At a charge of −2, its 6 nearest F (at first 1.98 to 2.02 Å away) move by 0.2 to 0.4 Å outwards. At a charge of −1, with one unpaired electron and 69% of the atoms' spin on five Ag, its 6 nearest F (at first 1.98 to 2.02 Å away) move about 0.35 Å outwards. At a charge of 0, its 6 nearest F (at first 1.98 to 2.02 Å away) move about 0.35 Å outwards.", "Formation energy, not settled: −0.29 eV with the Fermi level in mid-gap (1.71 eV at the valence-band top and −5.22 eV at the conduction-band bottom), under the conditions of growth that favour the defect most, with a chemical potential, counted from the element at 0 K, of −8.28 eV for Mg, in equilibrium with solid MgF₂ from the Materials Project, solid YAgF₄ (structure by analogy), solid AgF₂ from the Materials Project and solid YF₃ from the Materials Project. Under the conditions that favour it least, it costs 1.17 eV more. Where the energy is below zero, the defect would form until it had moved the Fermi level. These energies put the crystal 92 meV per atom above its competing phases of other formulas, so it is taken as level with them, which narrows the chemical potentials' range or fixes them.", "At a charge of −1 the defect can capture an electron from the conduction-band bottom, which frees 3.07 eV. Its luminescence isn't settled, since its levels aren't, so these numbers are only for information. The atoms then move, by 2.0 amu^½ Å in mass-weighted distance, and give 0.66 eV to phonons, so the emission peaks at 2.41 eV. Of that relaxation, 0.49 eV is the correction for the cell's size, mostly for the ions' polarisation beyond it. The motion and its forces are only those within the cell. By the forces that set off that motion, the phonons' mean energy is 48 meV, and so the Huang–Rhys factor is 14. That makes the band 0.42 eV wide at half its height in the cold, and 0.49 eV at 300 K. The two states' parabolas cross 2.2 eV up, which is the classical barrier to capture without light. Any error in HSE06's gap passes into these energies.", "At a charge of +2, +1 and 0 at least one starting structure didn't settle, or rearranged the whole cell, and is left out. At a charge of 0 or above, the vacancy's holes can bond the anions around it in many ways. So further starting structures brought those anions together, or moved one towards the empty site. The most promising new structures, if any, were also relaxed in r²SCAN, and count where it finds them clearly lower. A still lower one isn't ruled out. Not every starting structure settled in the search for a distortion that traps a hole at a charge of −2, so a lower state at a charge of −1 may have been missed.", "These further numbers aren't settled. At a charge of −1 the search for a trapped hole found one that is bound by 3.90 eV, but without the hole that structure relaxes in PBEsol to 0.56 eV below the counted one at −2. The distortion that traps the hole costs 0.56 eV, so that its light would peak at 0.47 eV."], "on_the_method": {"known_error": "This sort of defect wasn't checked systematically, but donors' levels deeper than 0.1 eV were 0.4 eV from measured ones on average, and anion vacancies' 0.6 eV; formation energies were 0.5 eV off for Schottky and Frenkel pairs, nearly all in halides, and a like calculation of neutral oxygen vacancies was 0.8 eV off."}}, "run_times": {"this_property": ["Our DFT code, r²SCAN single point (18 atoms, 75 k-points): 9 s on 4 vCPUs (Intel Xeon).", "Our DFT code, HSE06 single point with band energies (18 atoms, 18 k-points, bands at 1 k-point): 32 s on 16 vCPUs (AMD EPYC).", "Our DFT code, r²SCAN single point with band energies (18 atoms, 64 k-points, bands at 4 k-points): 12 s on 4 vCPUs (Intel Xeon).", "Our DFT code, r²SCAN DFPT Γ-point phonons, permittivity and Born charges with their ground state (18 atoms, 75 k-points, further k-points of its own for the field's response): 54 s on 16 vCPUs (AMD EPYC).", "pydefect, finite-size charge corrections, 16 runs: 2 to 7 s each on 4 vCPUs, summing to 67 s.", "Its runs, timed or not, include those on the perfect crystal, and any on an element, but not those behind its hull of competing phases."]}}